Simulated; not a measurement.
{"material": "amorphous Y₇₀Al₁₁Zr₁₀Hf₉ oxide", "nominal_atomic_percent": {"Al": 4.24, "Hf": 3.47, "O": 61.46, "Y": 26.97, "Zr": 3.85}, "how_its_cells_were_made": "The learned potential PET-MAD-S 1.6 cooled 6 melts of about 101 atoms (starting temperature 3400 to 4300 K) at 75 to 94 K/ps, with its pressure corrected to DFT's, to 45% of their starting temperature, and then to 300 K in a few ps. VASP, in r²SCAN+rVV10 without spin, then relaxed each glass's atoms and volume at 0 K. Springs kept the hot anions from pairing. So fast a quench leaves more disorder than a real glass has, and the composition may really crystallise or unmix.", "cells": 6, "density": {"method": "The volume that VASP's r²SCAN+rVV10 gave after the learned potential's quench.", "known_error": "It was 4% from the measured density (root mean square) in 45 oxide glasses and dense films.", "g_per_cm3": 5.43}, "thermal_conductivity": {"method": "Calculated by the harmonic theory of Allen and Feldman, in r²SCAN+rVV10 without spin, by our plane-wave PAW DFT code. That relaxed each cell's atoms again at its volume, to 0.003 eV/Å, and found its force constants by perturbation theory, at 500 eV and Γ. They were interpolated to 4×4×4 wavevectors, with the long-ranged forces of the Born charges. A mode's diffusivity sums its couplings to the others by the heat flux, and we gave that sum's delta function a Gaussian's standard deviation of 1 to 1.1 meV, which is four spacings of the lower half of the modes. The modes have Bose–Einstein statistics, and the structure is frozen at every temperature. Anharmonicity, the long free paths of sound waves, any electrons' heat and a film's interfaces are left out.", "known_error": "It usually reads low, and it failed its check on films. For about 55 bulk oxide glasses at room temperature, it gave a median 0.8 of the measured value, and 0.65 to 1.1 for eight in ten. About a quarter of those were measured as diffusivities, which we multiplied by our own heat capacities. For 19 oxide and nitride films the median was 0.8 too, but that range was 0.5 to 1.6, and it predicted the changes between one laboratory's films no better than assuming none. In–Zn and In–Ga–Zn oxides read 0.45 to 0.75, and no oxide of Hf or Zr could be checked. Other temperatures are nearly unchecked, and the cold values can be much lower still, as Si₃N₄'s was at 100 K.", "numerical_tests": "In tests on three to fourteen oxide cells each, other k-points, a higher cutoff or HSE06 moved the value at 300 K by under 2%. Twice the atoms moved Al₂O₃'s by 2%, and SiO₂'s by −1 ± 8%. VASP's force constants, with our own sum, agreed within 3% in two cells.", "at_300_k_w_per_m_k": 0.897, "its_standard_error_over_the_cells": 0.007, "by_cell_at_300_k_w_per_m_k": {"1": 0.897, "2": 0.903, "3": 0.895, "4": 0.925, "5": 0.892, "6": 0.87}, "thermal_diffusivity_at_300_k_mm2_per_s": 0.379, "by_temperature_w_per_m_k": {"100 K": 0.465, "150 K": 0.642, "200 K": 0.762, "250 K": 0.842, "300 K": 0.897, "400 K": 0.962, "500 K": 0.997, "600 K": 1.02}}, "minimum_thermal_conductivity": {"method": "Cahill and Pohl's formula, for comparison, with the speeds of sound from Voigt's averages of VASP's r²SCAN+rVV10 elastic constants. For those a learned potential proposed how the ions follow a strain.", "known_error": "For about 75 oxides and nitrides, the value at 300 K was a median 1.0 times the measured one, and 0.7 to 1.6 for eight in ten. Such cells' Young's moduli average about a fifth under the measured ones, so the speeds are probably a tenth low.", "longitudinal_and_transverse_speeds_km_per_s": [5.57, 2.95], "at_300_k_w_per_m_k": 0.98, "at_high_temperature_w_per_m_k": 1.1}, "thermodynamics": {"method": "Our harmonic sums over the same r²SCAN+rVV10 modes of our DFT code, at constant volume.", "known_error": "They weren't checked against measurements. They leave out anharmonicity, expansion, the glass transition and the configurational entropy.", "heat_capacity_j_per_g_k": {"100 K": 0.181, "150 K": 0.277, "200 K": 0.349, "250 K": 0.4, "300 K": 0.436, "400 K": 0.481, "500 K": 0.506, "600 K": 0.521}, "vibrational_entropy_at_300_k_j_per_k_and_mole_of_atoms": 20.4, "zero_point_energy_mev_per_atom": 63.8}, "vibrations": {"method": "Our sums over the same harmonic r²SCAN+rVV10 modes and Allen–Feldman diffusivities of our DFT code, with the cells pooled. A participation ratio is 1 where all atoms share a mode's energy equally.", "known_error": "They weren't checked against measurements. In four cells of various glasses, VASP's wavenumbers agreed within about 5 cm⁻¹ (root mean square). So small a cell describes the lowest band poorly, and overstates a localised mode's participation ratio.", "columns": ["per cent of the modes", "their mean diffusivity in mm²/s", "per cent of the conductivity at 300 K", "their mean participation ratio at Γ", "per cent of the infrared intensity at Γ, by the Born charges of every cell"], "by_wavenumber_per_cm": {"0 to 50": [1.3, 1.066, 4.8, 0.21, 0.2], "50 to 100": [6.7, 0.6, 13.4, 0.27, 1.2], "100 to 150": [10.1, 0.493, 16.3, 0.3, 2.2], "150 to 200": [10.0, 0.454, 14.5, 0.35, 4.7], "200 to 250": [9.3, 0.389, 11.1, 0.41, 8.2], "250 to 300": [9.0, 0.316, 8.4, 0.44, 13.3], "300 to 350": [8.6, 0.297, 7.1, 0.4, 16.1], "350 to 400": [8.4, 0.292, 6.4, 0.37, 15.0], "400 to 450": [8.3, 0.284, 5.7, 0.34, 13.1], "450 to 500": [7.1, 0.267, 4.3, 0.33, 7.9], "500 to 550": [5.2, 0.262, 2.8, 0.31, 4.7], "550 to 600": [4.6, 0.274, 2.4, 0.29, 3.3], "600 to 650": [3.5, 0.251, 1.5, 0.22, 2.6], "650 to 700": [3.0, 0.188, 0.9, 0.16, 2.2], "700 to 750": [1.9, 0.11, 0.3, 0.09, 1.4], "750 to 800": [1.6, 0.086, 0.2, 0.06, 2.1], "800 to 850": [1.0, 0.119, 0.1, 0.06, 1.2], "850 to 900": [0.3, 0.043, 0.0, 0.03, 0.6]}}, "dielectric_response": {"method": "Perturbation theory in r²SCAN+rVV10 by our DFT code, on a shifted 2×2×2 mesh, with the ions' part from the harmonic modes at Γ. One soft mode can dominate that part in a cell, so these are medians over every cell.", "known_error": "These weren't themselves checked against measurements. In 356 oxide cells both constants were a median 2% above those of a method in VASP, whose static constant erred by about 25% against measured oxides. That one was 1.6 to 1.8 times too high for five of nine films with much La or Zr, and only 0.4 to 0.6 of the four highest measured constants, those of Nb₂O₅, SrTa₂O₆, LaLuO₃ and a bismuth borate.", "electronic_dielectric_constant": 3.93, "static_dielectric_constant": 18.5, "mean_born_charges_e": {"Al": 2.74, "Hf": 4.63, "O": -2.4, "Y": 3.74, "Zr": 4.8}}, "run_times": ["r²SCAN+rVV10 relaxation, perturbation theory with a field and Allen–Feldman sums in our DFT code, 6 runs (96 to 104 atoms): 545 to 672 s each on 16 vCPUs (AMD EPYC)."]}